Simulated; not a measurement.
{"material": "amorphous SiO₂/largely crystalline HfO₂ with an oxide layer of 75% Sm and 25% Ti", "family": "dipole layers between amorphous silica and largely crystalline hafnia", "design": {"dopant": "Ti", "codopant": "Sm", "share": 75}, "added_cations_1e14_per_cm2": {"Sm": 5.44, "Ti": 1.81}, "method": "Learned potentials made this structure. NEP89 quenched the two films, and PET-MAD relaxed them, and then, with every mass set to 25 u, melted the middle of the stack at 5000 K, held it at 3200 K for 4.5 ps, cooled it to 1400 K in 9 ps and then to 100 K, and relaxed it. r²SCAN in our DFT code at 500 eV (PAW, Γ point, dipole correction) then relaxed it for up to 12 steps, towards 0.12 eV/Å. Atoms tagged 0 stayed where the potentials put them, and those tagged 2 moved as one body. The undoped stacks' and crystalline oxides' values were calculated beforehand in our DFT code, with the same PAW files. A threshold shift is the vacuum step of a blank, which is the same stack with a layer of HfO₂, less this stack's. The learned potential is poor for open 4f shells, so it melted Y in place of Sm, and only the DFT relaxation tells the two apart. There Sm is trivalent, with its 4f electrons held in the core, so their levels are left out of the gap.", "check_against_measurements": "This method missed its check: for six elements, differences between mean shifts were 0.32 V off, where 0.25 was allowed and predicting no change gives 0.44. That supports a large change's direction, and not its size. The other quantities are unchecked. No measured shift was compared for Sm. Measured with Ti alone, in other stacks: about +0.25 V for 1 nm of its oxide (Maeng et al., Applied Physics Letters 96, 082905, 2010).", "limits": "There is no silicon channel, gate metal or fixed charge, and the layer was put at the interface by hand. The potentials have no explicit long-range electrostatics. PET-MAD's energies favour large dipoles more than r²SCAN's do, so it probably exaggerates differences between layers. The slab's free faces can set its gap. The melt's height is fixed by an assumed volume for each oxide, which the added thickness mostly repeats.", "note": "This is one small glass. Its step scatters from glass to glass by 0.6 to 1.2 V, depending on the layer, so only the mean of many is a prediction. A state's shares are as our DFT code divides it among the atoms, and another division would give other shares.", "caution": "Some of these results are doubtful; see the notes after them.", "zero_of_the_shifts": "The blank only adds HfO₂ to HfO₂, which should shift nothing, yet its vacuum step lies 0.26 ± 0.05 V from that of the stack with no layer, for an unknown cause. So the zero of these shifts is unsure by about that much, and those from the blank were mostly more negative than the measured ones.", "threshold_shift_of_all_cells_V": {"mean": -0.375, "standard_error": 0.073, "cells": 128, "mean_from_the_stack_with_no_layer": -0.11}, "r2SCAN": {"vacuum_step_hafnia_less_silica_eV": -0.913, "slab_gap_eV": 3.663, "highest_filled_state_shares": {"O": 0.94, "Si": 0.03, "Hf": 0.0, "Sm": 0.02, "Ti": 0.0}, "lowest_empty_state_shares": {"O": 0.21, "Si": 0.0, "Hf": 0.03, "Sm": 0.01, "Ti": 0.74}, "threshold_shift_V": -0.928, "largest_force_left_eV_per_angstrom": 0.41, "dopants": {"Sm": {"effective_coordination_number": 5.52, "oxygen_bond_angstrom": 2.319, "share_of_its_oxygens_on_Si": 0.57, "share_of_its_oxygens_on_Hf": 0.57}, "Ti": {"effective_coordination_number": 4.88, "oxygen_bond_angstrom": 1.912, "share_of_its_oxygens_on_Si": 0.09, "share_of_its_oxygens_on_Hf": 0.91}}, "Si_O_Si_bridges": 40, "oxygens_on_one_Si": 16, "O_O_bonds": 0}, "structure_from_the_learned_potentials": {"cell_angstrom": [10.5, 10.5, 29.0], "elements": "O Si O Si O O Si Si O Si O Si O O O O Si O O O O Si Si O O O Si O O O O O Si O O O O Si O O O O Si O O Si Si Si O O O Si O O Si O O O O O O Si Si O O O O O Si Si Si Si O Hf O O Hf O O O Hf Hf O O O Hf O Hf O Hf O O Hf O O O O Hf O O O O O Hf Hf O O Hf Hf O O Hf Hf O Hf O O Hf O O O O O O O O Hf O Hf O Hf O O O O O O Hf O O O Hf Hf Hf Sm O O Ti Sm O Ti Sm O O O O O Sm O O O Sm Sm O O", "tags": "001110000111110001010111100110010101011101101011111100110110000000000011112222222112121111212222121111112121222222222121111222211122121211112111111111111111111111111", "positions_angstrom": [[10.264, 2.8, 5.487], [2.263, 7.018, 7.032], [2.538, 5.664, 13.397], [6.516, 3.828, 12.974], [4.135, 6.744, 10.865], [3.798, 2.827, 8.277], [10.419, 5.594, 7.527], [8.931, 3.667, 5.996], [3.517, 6.931, 6.029], [5.56, 5.998, 11.257], [4.449, 1.146, 10.125], [3.59, 2.413, 9.786], [9.904, 5.329, 12.737], [5.372, 9.488, 11.106], [2.628, 7.058, 8.612], [5.298, 7.05, 7.852], [6.586, 6.3, 8.445], [6.133, 2.629, 17.634], [7.691, 7.498, 8.51], [8.861, 6.472, 10.74], [1.378, 5.684, 6.848], [0.05, 1.052, 12.373], [4.801, 9.452, 12.678], [9.084, 2.461, 9.968], [0.741, 0.356, 11.037], [4.754, 1.205, 6.335], [3.985, 2.627, 6.672], [7.08, 0.786, 10.221], [1.539, 0.742, 16.119], [5.816, 10.239, 8.306], [1.142, 0.468, 6.117], [6.026, 9.238, 13.778], [9.658, 3.0, 8.557], [3.926, 0.236, 13.057], [2.437, 2.69, 6.124], [1.958, 7.863, 14.809], [10.167, 6.987, 8.304], [8.456, 6.246, 12.386], [5.325, 4.604, 12.149], [8.906, 0.8, 12.074], [7.506, 3.908, 5.21], [2.035, 8.612, 10.592], [5.68, 0.074, 9.92], [3.308, 9.922, 7.427], [0.306, 2.613, 12.699], [5.055, 7.336, 6.265], [0.775, 9.524, 10.074], [9.101, 7.434, 9.471], [6.19, 5.553, 9.816], [7.193, 2.81, 11.872], [9.78, 8.815, 10.059], [3.133, 6.967, 14.042], [1.452, 8.335, 6.524], [1.031, 9.946, 8.524], [2.633, 7.099, 10.225], [2.67, 3.143, 10.751], [5.306, 8.948, 6.042], [1.542, 6.045, 10.628], [6.741, 6.787, 12.024], [5.923, 6.235, 5.4], [10.247, 4.506, 8.709], [1.723, 9.815, 7.102], [6.281, 4.722, 5.971], [6.855, 5.044, 7.46], [4.933, 3.802, 6.043], [8.547, 2.899, 7.379], [9.44, 5.187, 6.306], [0.447, 2.175, 7.972], [0.943, 2.064, 6.403], [4.836, 10.209, 7.0], [1.879, 2.244, 16.63], [8.062, 1.758, 11.037], [1.756, 8.006, 17.948], [9.186, 6.868, 19.675], [0.543, 6.528, 23.727], [0.538, 8.97, 23.788], [9.292, 2.582, 23.366], [2.288, 6.577, 21.768], [4.038, 6.527, 23.725], [2.289, 1.33, 21.784], [2.288, 7.823, 23.357], [5.851, 1.4, 19.506], [7.423, 2.658, 19.892], [9.289, 9.302, 21.975], [9.756, 0.198, 18.112], [5.791, 2.582, 23.366], [4.121, 0.129, 20.126], [4.014, 9.304, 18.283], [7.321, 8.618, 16.134], [2.236, 6.637, 19.601], [5.786, 6.581, 21.767], [7.839, 0.792, 16.746], [0.542, 5.164, 22.25], [2.289, 4.048, 21.969], [7.54, 8.97, 23.79], [0.54, 3.726, 23.785], [7.678, 0.127, 19.963], [9.289, 7.826, 23.359], [1.707, 2.587, 18.274], [5.922, 5.246, 18.164], [5.81, 10.286, 18.227], [7.55, 5.477, 20.146], [0.53, 8.112, 20.184], [0.324, 4.471, 17.785], [4.04, 10.416, 22.266], [9.123, 5.589, 18.143], [9.292, 6.578, 21.771], [2.49, 1.369, 19.734], [7.541, 10.418, 22.269], [5.791, 4.052, 21.971], [7.541, 1.284, 23.743], [2.29, 2.58, 23.366], [0.54, 10.416, 22.267], [9.293, 4.048, 21.967], [7.543, 5.164, 22.248], [0.543, 1.283, 23.743], [4.038, 8.968, 23.787], [9.202, 1.456, 19.713], [4.041, 1.282, 23.742], [9.773, 9.433, 15.622], [3.907, 7.933, 19.767], [9.545, 3.084, 18.632], [8.044, 3.835, 16.367], [5.791, 9.306, 21.979], [7.543, 3.727, 23.781], [5.79, 1.334, 21.784], [5.789, 7.824, 23.357], [2.25, 10.367, 18.454], [7.812, 9.487, 17.882], [3.981, 9.519, 16.146], [4.039, 5.164, 22.25], [2.289, 9.303, 21.975], [3.966, 5.426, 20.038], [9.29, 1.329, 21.785], [0.48, 5.473, 19.994], [7.538, 6.53, 23.721], [7.392, 7.938, 19.316], [9.874, 0.848, 16.021], [0.54, 0.431, 20.196], [4.145, 2.551, 19.49], [4.039, 3.725, 23.782], [7.6, 4.129, 18.463], [5.389, 8.225, 15.685], [5.675, 6.726, 19.514], [4.068, 4.079, 17.929], [0.365, 0.158, 13.684], [2.17, 5.323, 17.999], [7.098, 2.401, 15.899], [2.441, 10.042, 14.438], [9.618, 8.251, 18.097], [0.619, 9.3, 18.841], [9.572, 4.023, 14.473], [0.412, 2.903, 16.189], [3.26, 2.883, 16.239], [3.73, 8.234, 13.089], [7.681, 4.913, 13.362], [0.049, 5.411, 15.989], [1.362, 4.562, 12.012], [4.404, 6.657, 15.02], [6.189, 2.998, 14.345], [8.699, 1.877, 14.751], [0.303, 7.507, 16.157], [8.277, 9.395, 13.946], [5.179, 7.702, 17.648], [8.791, 7.532, 13.36]]}, "structure_after_r2SCAN": {"cell_angstrom": [10.5, 10.5, 29.0], "elements": "O Si O Si O O Si Si O Si O Si O O O O Si O O O O Si Si O O O Si O O O O O Si O O O O Si O O O O Si O O Si Si Si O O O Si O O Si O O O O O O Si Si O O O O O Si Si Si Si O Hf O O Hf O O O Hf Hf O O O Hf O Hf O Hf O O Hf O O O O Hf O O O O O Hf Hf O O Hf Hf O O Hf Hf O Hf O O Hf O O O O O O O O Hf O Hf O Hf O O O O O O Hf O O O Hf Hf Hf Sm O O Ti Sm O Ti Sm O O O O O Sm O O O Sm Sm O O", "tags": "001110000111110001010111100110010101011101101011111100110110000000000011112222222112121111212222121111112121222222222121111222211122121211112111111111111111111111111", "positions_angstrom": [[10.264, 2.8, 5.487], [2.263, 7.018, 7.032], [2.505, 5.527, 13.226], [6.335, 3.936, 12.922], [4.064, 6.812, 10.822], [3.798, 2.827, 8.277], [10.419, 5.594, 7.527], [8.931, 3.667, 5.996], [3.517, 6.931, 6.029], [5.479, 6.079, 11.208], [4.082, 0.9, 9.951], [3.352, 2.251, 9.673], [9.633, 5.183, 12.532], [5.358, 9.48, 11.024], [2.628, 7.058, 8.612], [5.298, 7.05, 7.852], [6.586, 6.3, 8.445], [5.699, 2.572, 17.313], [7.691, 7.498, 8.51], [8.749, 6.599, 10.765], [1.378, 5.684, 6.848], [-0.174, 0.941, 12.137], [4.653, 9.425, 12.547], [8.982, 2.505, 9.925], [0.643, 0.468, 10.809], [4.754, 1.205, 6.335], [3.985, 2.627, 6.672], [6.649, 1.178, 10.217], [1.166, 0.646, 15.826], [5.816, 10.239, 8.306], [1.142, 0.468, 6.117], [5.852, 9.305, 13.65], [9.658, 3.0, 8.557], [3.699, 0.166, 12.79], [2.437, 2.69, 6.124], [1.688, 7.692, 14.554], [10.167, 6.987, 8.304], [8.324, 6.269, 12.399], [5.198, 4.66, 12.019], [8.678, 0.745, 11.785], [7.506, 3.908, 5.21], [1.977, 8.649, 10.61], [5.507, 0.116, 9.872], [3.308, 9.922, 7.427], [0.068, 2.438, 12.656], [5.055, 7.336, 6.265], [0.731, 9.541, 10.036], [9.082, 7.454, 9.456], [6.172, 5.592, 9.82], [7.311, 3.007, 11.945], [9.745, 8.845, 10.023], [2.966, 6.835, 13.955], [1.452, 8.335, 6.524], [1.031, 9.946, 8.524], [2.553, 7.129, 10.217], [2.403, 2.983, 10.599], [5.306, 8.948, 6.042], [1.41, 6.124, 10.6], [6.632, 6.895, 12.01], [5.923, 6.235, 5.4], [10.247, 4.506, 8.709], [1.723, 9.815, 7.102], [6.281, 4.722, 5.971], [6.855, 5.044, 7.46], [4.933, 3.802, 6.043], [8.547, 2.899, 7.379], [9.44, 5.187, 6.306], [0.447, 2.175, 7.972], [0.943, 2.064, 6.403], [4.836, 10.209, 7.0], [1.545, 2.154, 16.26], [7.874, 1.894, 10.948], [1.465, 7.96, 17.64], [8.896, 6.798, 19.356], [0.215, 6.521, 23.404], [0.209, 8.963, 23.466], [8.964, 2.575, 23.043], [1.96, 6.57, 21.446], [3.71, 6.52, 23.403], [1.961, 1.323, 21.462], [1.96, 7.816, 23.035], [5.487, 1.371, 19.203], [7.079, 2.615, 19.549], [8.961, 9.295, 21.653], [9.424, 0.04, 17.932], [5.463, 2.575, 23.043], [3.769, 0.11, 19.816], [3.678, 9.259, 17.994], [7.051, 8.601, 15.964], [1.922, 6.603, 19.276], [5.458, 6.574, 21.445], [7.531, 0.87, 16.829], [0.214, 5.158, 21.928], [1.961, 4.041, 21.646], [7.212, 8.963, 23.468], [0.212, 3.72, 23.462], [7.306, 0.088, 19.727], [8.961, 7.819, 23.036], [1.453, 2.558, 17.893], [5.657, 5.218, 17.848], [5.466, 10.24, 17.966], [7.262, 5.425, 19.83], [0.232, 8.052, 19.887], [0.019, 4.397, 17.486], [3.711, 10.41, 21.944], [8.813, 5.522, 17.8], [8.964, 6.571, 21.449], [2.151, 1.34, 19.412], [7.213, 10.411, 21.946], [5.463, 4.045, 21.648], [7.213, 1.278, 23.421], [1.962, 2.573, 23.044], [0.211, 10.41, 21.944], [8.965, 4.041, 21.644], [7.215, 5.157, 21.925], [0.215, 1.276, 23.42], [3.71, 8.961, 23.464], [8.843, 1.391, 19.42], [3.713, 1.275, 23.419], [9.451, 9.523, 15.396], [3.576, 7.897, 19.477], [9.271, 3.01, 18.372], [7.739, 3.654, 16.127], [5.463, 9.299, 21.656], [7.215, 3.72, 23.458], [5.462, 1.327, 21.462], [5.461, 7.817, 23.035], [1.926, 10.338, 18.139], [7.455, 9.404, 17.724], [3.727, 9.46, 15.884], [3.711, 5.157, 21.927], [1.96, 9.296, 21.653], [3.651, 5.4, 19.704], [8.962, 1.322, 21.463], [0.154, 5.425, 19.682], [7.21, 6.523, 23.399], [7.094, 7.888, 19.114], [9.476, 0.843, 16.009], [0.226, 0.416, 19.89], [3.804, 2.524, 19.162], [3.711, 3.718, 23.46], [7.296, 4.099, 18.171], [5.158, 8.187, 15.434], [5.351, 6.681, 19.204], [3.736, 4.058, 17.487], [0.034, -0.211, 13.224], [1.811, 5.308, 17.673], [6.707, 2.273, 15.729], [2.139, 9.916, 14.164], [9.299, 8.143, 17.792], [0.33, 9.196, 18.513], [9.22, 3.763, 14.203], [0.032, 2.763, 15.931], [2.858, 2.832, 15.735], [3.692, 8.141, 13.09], [7.397, 5.072, 13.431], [-0.267, 5.198, 15.657], [1.202, 4.459, 11.885], [4.16, 6.516, 15.014], [5.889, 3.007, 14.165], [8.243, 1.506, 14.562], [-0.271, 7.383, 15.641], [8.147, 9.536, 13.579], [4.931, 7.69, 17.411], [8.787, 7.424, 13.494]]}, "notes_on_the_results": {"known_limit": "Where our DFT code holds a lanthanide's 4f shell in the core, it uses pslibrary's PAW files with an added f projector. That projector was set by agreement with VASP, so a repeat in VASP isn't wholly independent. "}, "run_times": ["melt and quench of 2 cells with the learned potential PET-MAD, 64 runs (165 atoms): 2,816 to 5,030 s each on 4 vCPUs (AMD EPYC, Intel Xeon).", "r²SCAN relaxation in our DFT code, 128 runs (165 atoms): 167 to 1,316 s each on 16 vCPUs (AMD EPYC, Intel Xeon).", "HSE06 single point in our DFT code, 4 runs (165 atoms): 504 to 948 s each on 16 vCPUs (AMD EPYC, Intel Xeon)."]}